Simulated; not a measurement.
{"formula": "C13H10F3NO2", "space_group": "P-1", "property": "orbital make-up of the electronic states", "method": {"name": "r²SCAN+rVV10, with Löwdin's projections of the states", "program": "our DFT code", "known_error": "In our tests on 61 crystals, our DFT code and VASP agreed within 0.05 eV on a centre and 1 point on a share nine times in ten, but another choice of orbitals often changes a share by 10 to 60% of itself, and typically moves a centre by 0.1 eV, or by 0.3 for an early metal's d and 0.7 for a metal's p."}, "notes": ["Our DFT code projects the states on free atoms' orbitals, made orthogonal by Löwdin's method, and our own script averages over energy, so counts and shares are approximate.", "A shell's centre is the mean energy of the middle 80% of its filled states, over all its element's atoms, and its marks are the means around their 10% and 90% points. Its count includes its share of the bonds, so a formally empty shell has one too.", "Energies are from the valence-band top, and states are counted down to −12 eV. A shell may have gaps between its marks, so its centre is a mean and needn't be a level. Weight in a distant band can pull a mark far out, and the centre too.", "The shares of the highest filled and the lowest empty state are means over any states that are degenerate with them. Those within 0.3 eV can differ, since a flatter band nearby can outweigh that state.", "The rest of the states lies in shells that aren't named, such as most elements' outer s, or in no orbital, as between the atoms."], "caution": "Some of these results are doubtful; see the notes after them.", "structure": {"cell": {"a": 4.568, "b": 10.524, "c": 11.766, "alpha": 112.09, "beta": 97.17, "gamma": 88.79}, "sites": [["C", "2i", 0.0493, 0.3868, 0.2068], ["C", "2i", -0.0197, 0.474, 0.6947], ["C", "2i", 0.1176, 0.7702, 0.3908], ["C", "2i", 0.1632, 0.6412, 0.2993], ["C", "2i", 0.16, 0.4607, 0.6068], ["C", "2i", 0.2088, 0.3285, 0.5167], ["C", "2i", 0.2357, 0.8902, 0.3927], ["C", "2i", 0.3487, 0.987, 0.8034], ["C", "2i", 0.3402, 0.6405, 0.2088], ["C", "2i", 0.3617, 0.2423, 0.8918], ["C", "2i", 0.4197, 0.1137, 0.9207], ["C", "2i", 0.4023, 0.8873, 0.2993], ["C", "2i", 0.4596, 0.7584, 0.207], ["H", "2i", 0.1091, 0.9759, 0.7755], ["H", "2i", 0.126, 0.2443, 0.8608], ["H", "2i", 0.1956, 0.9871, 0.464], ["H", "2i", 0.2845, 0.1109, 0.9901], ["H", "2i", 0.2807, 0.5464, 0.6036], ["H", "2i", 0.4207, 0.8943, 0.818], ["H", "2i", 0.3809, 0.5441, 0.1362], ["H", "2i", 0.414, 0.3351, 0.974], ["H", "2i", 0.3485, 0.8859, 0.0413], ["H", "2i", 0.5523, 0.9035, 0.6405], ["O", "2i", 0.0541, 0.2185, 0.519], ["O", "2i", 0.375, 0.3022, 0.4376], ["N", "2i", 0.4972, 0.9945, 0.7037], ["F", "2i", 0.0763, 0.6165, 0.9053], ["F", "2i", 0.0812, 0.7138, 0.7731], ["F", "2i", 0.3328, 0.3526, 0.1946]], "relaxed_in": "r²SCAN+rVV10", "starting_structure": "a measured one from the Crystallography Open Database"}, "values": {"filled_shells": {"C 2p": {"electrons_per_atom": 2.5, "centre_eV": -5.88, "lower_mark_eV": -9.9, "upper_mark_eV": -2.2}, "H 1s": {"electrons_per_atom": 0.7, "centre_eV": -6.18, "lower_mark_eV": -10.2, "upper_mark_eV": -3.4}, "O 2p": {"electrons_per_atom": 4.2, "centre_eV": -4.96, "lower_mark_eV": -8.4, "upper_mark_eV": -2.1}, "N 2p": {"electrons_per_atom": 3.6, "centre_eV": -5.73, "lower_mark_eV": -10.4, "upper_mark_eV": -0.4}, "F 2p": {"electrons_per_atom": 5.0, "centre_eV": -7.11, "lower_mark_eV": -10.6, "upper_mark_eV": -5.4}}, "shares_within_0.3_eV_of_the_valence_band_top_percent": {"C 2p": 58, "N 2p": 33, "O 2p": 4, "H 1s": 4, "the rest": 1}, "shares_within_0.3_eV_of_the_conduction_band_bottom_percent": {"C 2p": 75, "O 2p": 13, "N 2p": 6, "F 2p": 3, "H 1s": 1, "the rest": 3}, "shares_of_the_highest_filled_state_percent": {"C 2p": 56, "N 2p": 35, "H 1s": 3, "O 2p": 3, "the rest": 2}, "shares_of_the_lowest_empty_state_percent": {"C 2p": 75, "O 2p": 11, "N 2p": 7, "F 2p": 2, "H 1s": 1, "the rest": 3}}, "ground_state": {"method": "r²SCAN+rVV10", "program": "our DFT code", "energy_above_hull_meV_per_atom": 259, "magnetic_order": "none"}, "notes_on_the_results": {"notes": ["What a shell has below the lowest energy that is counted, as in the 2s bands of N, O and F, is left out, so its count can be short. That limit may run through a band here, so the marks and centres of H 1s, N 2p and F 2p may depend on it.", "The remaining notes are on the crystal's structure and ground state.", "The crystal's relaxation moved far from the starting structure.", "Its volume ends 8% smaller than in the measured structure from which it began. The calculation leaves out thermal and zero-point expansion.", "In our tests on crystals of molecules, so narrow a gap in r²SCAN+rVV10 was typically 25 to 40% narrower than HSE06's, which may itself be too narrow."]}, "run_times": {"this_property": ["Our DFT code, r²SCAN+rVV10 single point with density of states (58 atoms, 54 k-points, 360-point k-mesh for the density of states): 1.7 min on 16 vCPUs (AMD EPYC)."]}}